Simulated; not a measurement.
{"formula": "Ba4PoSe3", "space_group": "Pmmm", "property": "refractive index and optical absorption", "method": {"name": "r²SCAN with spin–orbit coupling, by independent particles, with the shift that would give HSE06's gap without the coupling, and without excitons, local fields or phonons", "program": "dft", "known_error": "In our tests it missed 15 measured gaps of compounds of Tl, Pb or Bi by 0.4 eV on average, mostly too low, and eight refractive indices were 4% too high."}, "notes": ["Each transition is smeared by 0.1 eV, which limits how well an onset is placed.", "The remaining notes are on the crystal's structure and ground state.", "Nearly all the compounds of Po from which the hull is built are copies of like elements' compounds, so a missing competing phase is likelier than usual.", "Without spin–orbit coupling, the gap in r²SCAN+rVV10 of a compound of Pb, Bi or Po can be far wider than the real one, as it is in PbTe and Bi₂Te₃.", "With spin–orbit coupling a gap in r²SCAN+rVV10 is usually too narrow, so it needn't be nearer the real one than the gap without."], "caution": "Some of these results are doubtful; see the notes after them.", "values": {"refractive_index_at_long_wavelengths": 2.29, "electronic_permittivity": 5.24, "refractive_index_at_589_nm": 2.55, "refractive_index_at_589_nm_by_polarisation": {"along a": 2.56, "along b": 2.53, "along c": 2.56}, "birefringence_at_long_wavelengths": 0.009, "birefringence_at_589_nm": 0.034, "abbe_number": null, "onset_of_direct_absorption_at_1_per_μm_eV": 2.08, "onset_above_band_gap_eV": 0.25, "onset_of_direct_absorption_at_10_per_μm_eV": 3.04, "direct_absorption_at_589_nm_per_μm": 1.2, "efficiency_of_an_ideal_solar_cell_0.5_μm_thick_by_direct_absorption_percent": 19.7}, "structure": {"cell": {"a": 4.756, "b": 6.772, "c": 9.557}, "sites": [["Ba", "1a", 0, 0, 0], ["Ba", "1c", 0, 0, 0.5], ["Ba", "2t", 0.5, 0.5, 0.2664], ["Po", "1e", 0, 0.5, 0], ["Se", "1g", 0, 0.5, 0.5], ["Se", "2s", 0.5, 0, 0.2541]], "relaxed_in": "r²SCAN+rVV10", "starting_structure": "a guess, made by putting other elements into another crystal's structure, with its cell estimated from like compounds, by learned potentials and a fit to DFT's volumes"}, "ground_state": {"method": "r²SCAN+rVV10", "program": "dft", "energy_above_hull_meV_per_atom": 32, "magnetic_order": "none"}, "notes_on_the_results": {"notes": ["Every transition is moved up by 0.35 eV, which without the coupling would make the least direct gap 2.33 eV, as in HSE06. The coupling narrows r²SCAN's least direct gap by 0.49 eV, to 1.49 eV, which the shift makes 1.84 eV. It narrows r²SCAN's band gap by 0.49 eV, and the same change turns the 2.32 eV in HSE06 into 1.83 eV.", "The absorption at 589 nm is rough: near that height above the edge, a sum on this k-mesh without the coupling is up to 40% off the converged absorption. The absorption that is given below without the coupling is the converged one.", "Some polarisation reaches 1 per μm at 1.95 eV, and at 2.20 eV all of them do, a spread of 0.25 eV. By axis, it is first reached at 1.95 eV along a, 2.20 eV along b and 2.10 eV along c.", "Up to 9 eV, the mean ε₂, smoothed by 0.1 eV, has a peak of 7.1 at 6.2 eV.", "Light of 589 nm lies above the direct gap, so the index there is the real part of a complex one, which we haven't tested and which can change fast with the wavelength. The mean index rises by 0.1361 from 656 to 486 nm, for an Abbe number of 11.4, which doesn't count, since the crystal absorbs at or near those wavelengths.", "Sunlight (AM1.5G) offers 18.9 mA/cm² above the band gap of 1.83 eV, of which a film 500 nm thick on a mirror, with no reflection at its front, absorbs 14.1. With only the radiative loss of a perfect absorber with that gap, a film's efficiency would be 19.7%.", "Without the coupling, by the same functional and shift, absorption would reach 1 per μm at 2.54 eV, which is 0.22 eV above its band gap of 2.32 eV; the spread between polarisations would be 0.32 eV; the index at 589 nm would be 2.45; a film's efficiency would be 11.6%."]}, "run_times": {"this_property": ["r²SCAN single point, 2 runs (8 atoms): 13 s (36 k-points) and 23 s (120 k-points) on 4 vCPUs (Intel Xeon).", "r²SCAN single point with band energies, 2 runs (8 atoms, 36 k-points): 21 s (bands at 18 k-points) and 44 s (bands at 72 k-points) on 4 vCPUs (Intel Xeon).", "HSE06 single point with band energies (8 atoms, 32 k-points, bands at 1 k-point): 11 s on 16 vCPUs (AMD EPYC).", "r²SCAN+SOC single point with band energies (8 atoms, 36 k-points, with a search for the band edges over many further k-points): 2.0 min on 16 vCPUs (AMD EPYC).", "r²SCAN+SOC single point with independent-particle optics (8 atoms, 108 k-points, 2,916-point k-mesh for the optics, 144 empty bands): 23 min on 32 vCPUs (AMD EPYC).", "r²SCAN single point with independent-particle optics (8 atoms, 108 k-points, 2,916-point k-mesh for the optics, 72 empty bands): 2.7 min on 16 vCPUs (AMD EPYC).", "r²SCAN single point with independent-particle optics (8 atoms, 48 k-points, 72 empty bands, k·p interpolation between the k-points): 19 min on 4 vCPUs (Intel Xeon).", "Together these used 15 vCPU-hours."]}}